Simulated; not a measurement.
{"formula": "Cs2LiFeH6", "space_group": "P-3m1", "property": "refractive index and optical absorption", "method": {"name": "r²SCAN by independent particles, moved to HSE06's gap, without excitons, local fields, phonons or spin–orbit coupling", "program": "dft", "known_error": "We have no test on magnets, and in our tests on 54 other crystals with direct gaps over 1.2 eV, it missed the refractive index measured below the gap by 3% on average."}, "notes": ["HSE06 can open a false gap in a magnetic chalcogenide, pnictide or intermetallic compound of V, Cr, Fe, Co or Ni that is really a metal, or make a real gap far too wide: in one of our tests three times the measured one.", "The onsets share the error of HSE06's gap. In our tests on 44 magnetic insulators of 3d metals, HSE06 missed the measured gap, mostly an edge of absorption, by 0.7 eV on average, and was usually too wide.", "The remaining notes are on the crystal's structure and ground state.", "r²SCAN can choose the wrong magnetic order, or give one to a crystal that really has none."], "caution": "Some of these results are doubtful; see the notes after them.", "structure": {"cell": {"a": 6.173, "c": 4.833}, "sites": [["Cs", "2d", "1/3", "2/3", 0.2396], ["Li", "1a", 0, 0, 0], ["Fe", "1b", 0, 0, 0.5], ["H", "6i", 0.1211, 0.8789, 0.6992]], "relaxed_in": "r²SCAN", "starting_structure": "a calculated one, made by putting other elements into a structure from the Materials Project or the Crystallography Open Database and relaxing it with the learned potential PET-OMat"}, "values": {"refractive_index_at_long_wavelengths": 1.71, "electronic_permittivity": 2.94, "refractive_index_at_589_nm": 1.74, "refractive_index_at_589_nm_by_polarisation": {"across c": 1.74, "along c": 1.75}, "birefringence_at_long_wavelengths": 0.013, "birefringence_at_589_nm": 0.016, "abbe_number": 34, "onset_of_direct_absorption_at_1_per_μm_eV": 4.27, "onset_above_band_gap_eV": 0.81, "onset_of_direct_absorption_at_10_per_μm_eV": 6.41, "direct_absorption_at_589_nm_per_μm": 0, "efficiency_of_an_ideal_solar_cell_0.5_μm_thick_by_direct_absorption_percent": 0.1}, "ground_state": {"method": "r²SCAN", "program": "dft", "energy_above_hull_meV_per_atom": 0, "magnetic_order": "antiferromagnetic"}, "notes_on_the_results": {"notes": ["Every transition is moved up by 2.16 eV, which makes the least direct gap 3.47 eV, as in HSE06. That is also its band gap, to within 0.02 eV.", "The transition across r²SCAN's least direct gap is forbidden or nearly so: its Kane energy 2|p|²/m is under 0.01 eV. No transition at that point up to 3.0 eV higher has a mean Kane energy of 1 eV.", "Direct absorption that is under 1 per μm, but can still matter in a thick piece, begins at the least direct gap of 3.47 eV.", "Some polarisation reaches 1 per μm at 4.21 eV, and at 5.03 eV all of them do, a spread of 0.82 eV. By axis, it is first reached at 4.46 eV across c and 4.21 eV along c. In between, the strongest absorption falls back to 1.4 per μm, at 4.89 eV.", "Up to 10 eV, the mean ε₂, smoothed by 0.1 eV, has 5 peaks, of which the lowest in energy and the most prominent are 0.24 at 4.5 eV, 5.3 at 6.8 eV, 3.6 at 7.8 eV and 2.9 at 8.8 eV.", "The shift exceeds the gap that it corrects, so the strength of the absorption near the edge is uncertain. Where that absorption is strong, the index is uncertain too, even at long wavelengths. In a magnet one shift for all transitions is crude, and those within an ion's own shell, which colour many such crystals, are missing. Its magnetic order, with its orbitals, has less symmetry than the given structure, and so adds to any difference between polarisations. Domains, or warmth, would average that part out.", "The order of its spins splits polarisations that the given structure makes alike, so the spread of the onsets is unsure, and the birefringence may owe something to that order.", "The remaining notes are on the crystal's structure and ground state.", "In its magnetic order, a distortion strains the crystal by up to 0.3% and shifts atoms by up to 0.03 Å, which is averaged out in the structure that is given.", "Without a U, the gap in r²SCAN of a compound with moments on an open d shell can be several times too narrow."]}, "run_times": {"this_property": ["HSE06 single point with band energies (20 atoms, 30 k-points, bands at 5 k-points, spin-polarised): 48 s on 16 vCPUs (AMD EPYC).", "r²SCAN single point with independent-particle optics (20 atoms, 144 k-points, 119 bands, k·p interpolation between the k-points, spin-polarised): 58 s on 16 vCPUs (AMD EPYC).", "r²SCAN single point with independent-particle optics (20 atoms, 144 k-points, 1 k-point for the optics, 37 empty bands, spin-polarised): 17 s on 16 vCPUs (AMD EPYC).", "Together these used 33 vCPU-minutes."]}}